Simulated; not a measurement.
{"formula": "KHgRu2O8", "space_group": "P-1", "property": "effective masses", "method": {"name": "r²SCAN without spin–orbit coupling or phonons, as the bare bands' conductivity masses, averaged over each edge's carriers at 300 K", "program": "The DFT code and BoltzTraP2 26.3.1"}, "notes": ["A carrier's mass is the harmonic mean over directions.", "The distance to the next band is the least at one k-point, among the states within 0.1 eV of the edge.", "Spin–orbit coupling on its heavy atoms can change the masses markedly.", "The moments are held in their order, which a real crystal may have lost at 300 K. Another order, even of nearly the same energy, can halve or double a heavy mass.", "Values are capped at 50 mₑ. A heavier mass is only rough, and the interpolation's noise can make it far too light.", "The remaining notes are on the crystal's structure and ground state.", "The magnetic orders were compared without spin–orbit coupling, which is strong on Ru, and can change which is lowest.", "r²SCAN can choose the wrong magnetic order, or give one to a crystal that really has none."], "caution": "Some of these results are doubtful; see the notes after them.", "values": {"electron_mass_mₑ": 3.6, "electron_masses_by_direction_mₑ": {"at 24° from [1−11]": 1.7, "at 17° from c": 4.7, "at 18° from [11−1]": "over 50"}, "electron_density_of_states_mass_mₑ": 4.8, "effective_density_of_conduction_states_at_300_K_per_cm3": 2.7e+20, "distance_to_the_next_conduction_band_of_its_spin_eV": 0.24, "hole_mass_mₑ": 5.3, "hole_masses_by_direction_mₑ": {"at 3° from [110]": 3.1, "along [1−10]": 5.3, "normal to the ab plane": 19}, "hole_density_of_states_mass_mₑ": 10, "effective_density_of_valence_states_at_300_K_per_cm3": 8.1e+20, "distance_to_the_next_valence_band_of_its_spin_eV": 0.16}, "structure": {"cell": {"a": 5.78, "b": 5.972, "c": 6.701, "alpha": 66.39, "beta": 82.69, "gamma": 62.31}, "sites": [["K", "1a", 0, 0, 0], ["Hg", "1f", 0.5, 0, 0.5], ["Ru", "2i", 0.1852, 0.5602, 0.7036], ["O", "2i", 0.1327, 0.3116, 0.2164], ["O", "2i", 0.1483, 0.6973, 0.4205], ["O", "2i", 0.3576, 0.2086, 0.7777], ["O", "2i", 0.3587, 0.7043, 0.7622]], "relaxed_in": "r²SCAN", "starting_structure": "a calculated one from the Alexandria database"}, "ground_state": {"method": "r²SCAN", "program": "dft", "energy_above_hull_meV_per_atom": 90, "magnetic_order": "antiferromagnetic"}, "notes_on_the_results": {"notes": ["Electrons: 1.66 mₑ at 24° from [1−11], 4.66 at 17° from c and 54 at 18° from [11−1], with a harmonic mean of 3.58. Their density-of-states mass, with all bands and valleys, is 4.83 mₑ. At the edge's own wavevector, the next band of its spin lies 0.46 eV higher. Among the states within 0.1 eV of the edge, that vertical distance falls to about 0.24 eV.", "The gap of these bands, 0.14 eV, is well under HSE06's, 0.38, but HSE06 can overstate the gaps of such compounds, so either may be the nearer.", "The real crystal may be a metal, without these band edges.", "The magnetic cell is twice as large as the crystal's primitive cell. That folds the bands, so the next band can be the same one, brought from another wavevector.", "The remaining notes are on the crystal's structure and ground state.", "The crystal's relaxation began in space group C2/m with 12 atoms in the primitive cell, and didn't keep that symmetry.", "Without a U, the gap in r²SCAN of a compound with moments on an open d shell can be several times too narrow."], "on_the_method": {"known_error": "We have no test on magnets or on bands as narrow as its electrons' and holes', whose masses depend strongly on the functional, and whose real carriers often hop as small polarons."}}, "run_times": {"this_property": ["r²SCAN single point with band energies, 6 runs (24 atoms, 120 k-points, spin-polarised): from 34 s (bands at 1 k-point) to 98 s (bands at 320 k-points) on 16 vCPUs (Intel Xeon), summing to 6.3 min.", "BoltzTraP2, band interpolation and Boltzmann transport (24 atoms, 10 bands, 598 irreducible k-points): 7 s on 4 vCPUs (Intel Xeon).", "Together these used 1.7 vCPU-hours."]}}